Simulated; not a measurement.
{"formula": "BaMg2ZnIn", "space_group": "I4mm", "property": "Bader charges", "method": {"name": "r²SCAN, with Bader's analysis of the density", "program": "our DFT code", "known_error": "In our tests on over 100 crystals, our DFT code's and VASP's mean charges of an element differed by 0.01 e in the median, and by about 0.3 e at most, in perchlorates, where our DFT code's match a calculation with all the electrons."}, "notes": ["A Bader charge is not an oxidation state: in a salt it's usually smaller, and in an alloy it also counts how the atoms share the space.", "Our own script averages the atoms' charges, and gives any maximum of the density on a bond between two like atoms of a non-metal or metalloid to those atoms.", "Electrons between the atoms, as in an electride, count as an atom's unless the density has a maximum there."], "structure": {"cell": {"a": 4.866, "c": 11.832}, "sites": [["Ba", "2a", 0, 0, 0], ["Mg", "4b", 0, 0.5, 0.2467], ["Zn", "2a", 0, 0, 0.6193], ["In", "2a", 0, 0, 0.3893]], "relaxed_in": "r²SCAN", "starting_structure": "a calculated one from the Open Quantum Materials Database"}, "values": {"mean_charges_e": {"Ba": 1.19, "Mg": 1.21, "Zn": -1.68, "In": -1.94}, "mean_basin_volumes_Å3": {"Ba": 30.3, "Mg": 11.3, "Zn": 39.4, "In": 47.7}}, "ground_state": {"method": "r²SCAN", "program": "our DFT code", "energy_above_hull_meV_per_atom": 40, "magnetic_order": "none"}, "run_times": {"this_property": ["Our DFT code, r²SCAN single point with Bader charges (5 atoms, 600 k-points): 19 s on 4 vCPUs (AMD EPYC)."]}}